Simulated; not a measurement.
{"formula": "BaRhCu2", "space_group": "R-3m", "property": "relaxed structure and formation energy", "method": {"name": "r²SCAN", "program": "dft", "known_error": "On alloys and other crystals with few anions or none in our tests, it missed measured formation enthalpies by 0.05 eV per atom and volumes by 1.5% on average. Its competing phases and elements may have used any of our builds. Put on one zero, their energies agreed within 0.13 meV per atom in nine of ten, but about one magnetic run in fifty ended in another state."}, "notes": ["A learned potential took the relaxation's first steps, and DFT finished it. No distortion of lower symmetry was looked for, except any that an order of spins or orbitals brings, so the crystal may be unstable against one.", "The hull is built from a list of measured and predicted phases of these elements, in the same method. Most of those were relaxed by a learned potential and then loosely by DFT, which in a few left the potential's cell as it was.", "In our tests the cohesive energies of 22 transition metals missed by 0.4 eV per atom on average, and a compound carries its elements' errors in proportion.", "The states at the Fermi level are averaged over about 0.1 eV.", "The formation energy is relative to bcc Ba, fcc Rh and fcc Cu."], "values": {"formation_energy_eV_per_atom": -0.114, "energy_above_hull_meV_per_atom": 7, "cohesive_energy_eV_per_atom": 3.93, "band_gap_eV": 0.0, "states_at_fermi_level_per_eV_per_atom": 0.48, "unenhanced_sommerfeld_coefficient_mJ_per_K2_per_mol_of_atoms": 1.14, "density_g_per_cm3": 7.06, "volume_Å3_per_atom": 21.59, "magnetic_order": "none", "dimensions_of_bonding": 3, "is_polar": false, "nearest_neighbours_Å": {"Rh–Cu": 2.5, "Ba–Cu": 3.01}, "neighbours": {"Ba": "8 Cu (2 at 3.01 and 6 at 3.45 Å, the nearest two 180° apart) and 6 Rh at 3.67 Å", "Rh": "6 Cu at 2.50 Å and 6 Ba at 3.67 Å [icosahedron]", "Cu": "3 Rh at 2.50 Å, 3 Cu at 2.56 Å and 4 Ba (1 at 3.01 and 3 at 3.45 Å)"}, "lowest_mixture_of_other_formulas": [{"formula": "BaRh2Cu", "space_group": "R3m", "share_of_atoms": 0.333, "formation_energy_eV_per_atom": -0.147, "structure_is_from": "Alexandria"}, {"formula": "Ba2RhCu", "space_group": "P6_3/mmc", "share_of_atoms": 0.333, "formation_energy_eV_per_atom": -0.206, "structure_is_from": "OQMD"}, {"formula": "Cu", "share_of_atoms": 0.333}], "energy_above_that_mixture_meV_per_atom": 4}, "structure": {"cell": {"a": 4.298, "c": 16.199}, "sites": [["Ba", "3a", 0, 0, 0], ["Rh", "3b", 0, 0, 0.5], ["Cu", "6c", 0, 0, 0.1857]], "relaxed_in": "r²SCAN", "before_relaxation": {"source": "a calculated one from the Alexandria database", "space_group": "R-3m", "cell": {"a": 4.348, "c": 16.384}, "sites": [["Ba", "3a", 0, 0, 0], ["Rh", "3b", 0, 0, 0.5], ["Cu", "6c", 0, 0, 0.1874]]}}, "notes_on_the_results": {"notes": ["The crystal lies 7 meV per atom above another structure of this formula, one from Alexandria in space group R3m. That structure has a formation energy of −0.121 eV per atom and 21.8 Å³ per atom, and is listed with 4 atoms in its primitive cell. On its own mesh of k-points, that structure's gap is zero in r²SCAN.", "No lower state came from starting with parallel or opposed spins."]}, "run_times": {"relaxation_and_ground_state": ["The learned potential PET-MAD, first guess at the structure, which DFT may not use (4 atoms): 12 s on 4 vCPUs (AMD EPYC).", "r²SCAN single point, 7 runs: from 5 s (4 atoms, 448 k-points, light settings) to 27 s (8 atoms, 256 k-points, spin-polarised, light settings) on 4 vCPUs (Intel Xeon), summing to 93 s.", "r²SCAN single point, 2 runs (8 atoms, spin-polarised, light settings): 8 s (256 k-points) and 9 s (224 k-points) on 16 vCPUs (Intel Xeon).", "r²SCAN relaxation (4 atoms, 500 k-points, 5 steps): 20 s on 4 vCPUs (Intel Xeon).", "r²SCAN relaxation (4 atoms, 2,560 k-points, 5 steps): 13 s on 16 vCPUs (AMD EPYC).", "r²SCAN single point with band energies (4 atoms, 675 k-points, bands at 264 k-points): 32 s on 4 vCPUs (Intel Xeon).", "Together these used 18 vCPU-minutes."]}}